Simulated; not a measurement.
{"property": "core-level binding energies and their shifts (XPS)", "surface": "bare NiAl(110)", "species": "O2 (oxygen), after a reaction on the surface. It is split into 2 × O (bonded to the surface's Al and Ni). Within the adsorbate 1 O–O bond opened.", "structure_from": "r²SCAN+rVV10 in our DFT code relaxed it, after a search with a learned potential. That search was for the whole adsorbate and met this product on the way, so other products may lie lower, and the barrier to it wasn't calculated. In that functional it lies at -6.64 eV from the clean slab and the free adsorbate.", "series": ["Core levels of the products of the adsorption of light diatomic gases on bare NiAl(110), changing the molecule", "Core levels of the products of the adsorption of oxidants on bare NiAl(110), changing the oxidant", "Core levels of the products of the adsorption of O2 on bare silicides and aluminides, changing the compound"], "slab": "The slab was cut from the bulk crystal, with 4 atomic layers. The lowest 2 are held at the bulk's places. Here its cell has 32 Ni, 32 Al and 2 O in all, on 0.92 nm², which makes 1.08 of the added species per nm².", "definition": "A binding energy is the energy that takes one electron out of that atom's core shell, with the other electrons relaxed and the nuclei held, as in the main line of an X-ray photoelectron spectrum (XPS). It counts from the Fermi level. For a shift from a gas, the clean face's work function is added. A shift is this line less the other, so that a positive one is a higher binding energy. Its initial-state part is the change in the depth of the shell's Kohn–Sham level without a hole, and its final-state part is the rest, which is negative where the hole is better screened. Satellites, multiplets and vibrations are left out.", "method": "Plane-wave PAW DFT in VASP 6.6.1, in r²SCAN, RPBE and PBEsol, all on that one structure, with a cutoff of 450 eV, real-space projectors, Gaussian smearing of 0.15 eV, a Γ-centred 3×3 mesh, and the Coulomb kernel cut off across the vacuum. The PAW files are Ni, Al_GW and O. Each energy is the difference of two self-consistent total energies, with and without the hole (ΔSCF). The hole is spherical and has no spin, and the rest of the core is frozen. The runs have no spin. The electron goes to the Fermi level. Our own classical correction, for a charge and its mirror image with the calculated dipole, takes out the repulsion of the hole's periodic images. Charges are Bader's, from critic2, and count the hole's own. They're only a rough guide to a shift, since a hole makes its atom's basin swell, and the border between two atoms of one element moves easily. So a species' gain of Bader electrons overstates what the hole draws from the slab, most of all where its atom is bonded to the surface. A bond here is a distance within about 0.4 Å of the sum of two covalent radii.", "scale": "The calculation gives only differences, so each functional is made to match one measured line of each element, which no shift depends on: O 1s at 539.9 eV in H2O gas (as given by Ozaki et al., 2016); Ni 2p3/2 at 852.8 eV from the Fermi level in NiAl (as given by Hsu et al., 1988); Al 2p3/2 at 72.7 eV from the Fermi level in aluminium (as given by Preobrajenski et al., 2021).", "known_errors": "Our lab check was on faces of metals, clean and with atoms or small molecules. r²SCAN missed 19 measured shifts of the substrate's own top atoms by 0.07 eV on average, or 20% of their mean size (RPBE by 0.06 eV and PBEsol by 0.06 eV), and by 0.1 at most, and had the right sign in 15 of the 15 of 0.2 eV or more. It missed 34 binding energies by 0.20 eV on average, or 0.05% (RPBE by 0.26 eV and PBEsol by 0.27 eV), and by 0.7 at most. In a change of those from one species or surface to another it missed by 0.29 eV, or 23% of the changes' mean size. That met our own marks. It had no case like this one, with such a species on this sort of substrate, so these values' errors may be larger. The scale of Al is set in a metallic crystal, and carries over to other materials less well. On such scales r²SCAN's binding energies of gases were off from measurements by -0.1 to +0.1 eV for Sn, -1.2 to -0.3 eV for Ti, -1.1 to -0.3 eV for Cr, +0.3 to +0.4 eV for Fe and +0.2 to +0.9 eV for Co (at most 0.3%), and no other element was tested. A distance between such a line and another element's has that error too, and shifts between like compounds should be surer. On the molecules by which we chose the PAW files, r²SCAN's shifts differed on average from those of all-electron PySCF, whose whole core relaxes, by 0.03 eV for O (2%; 8 molecules; 0.05 eV in the final-state part alone), 0.08 eV for Ni (8%; 3 molecules; 0.23 eV in the final-state part alone) and 0.15 eV for Al (6%; 6 molecules; 0.09 eV in the final-state part alone). In tests on Al, Cu or Ru, a line moved by 0.02 eV on average and 0.07 at most with the holes twice as far apart, at the same coverage (6 holes, in PBEsol); by 0.01 eV on average and 0.02 at most with a finer k-mesh (6 holes, in PBEsol); by 0.04 eV on average and 0.14 at most with a cutoff of 600 eV and exact projectors (6 holes, in r²SCAN). At the top of a tall species the holes' distance moved one by 0.11 eV. No thicker slab of a metal was tested. No shift of a surface species from a free molecule was checked against measurements, and such a one also has the error of the face's vacuum level. The lines are for this coverage, and include the field of the species in the other cells. In three PBEsol tests outside metals, a quarter of the coverage moved a line by 0.14 to 0.37 eV, or 14 to 27% of the species' change to the vacuum level. A line also depends on its structure: bonds 0.02 Å shorter moved one molecule's Hf 4f by 0.22 eV.", "substrate": {"about": "Its own lines are of a hole in a supercell of 128 atoms of the bulk crystal, at the slab's calculated lattice. The scales' crystals have lattices of their own, so even a pure metal's line can differ a little from the one that sets its scale.", "binding_energy_eV": {"Ni 2p3/2": {"r²SCAN": 852.87, "RPBE": 852.87, "PBEsol": 852.87}, "Al 2p3/2": {"r²SCAN": 72.42, "RPBE": 72.48, "PBEsol": 72.46}}, "clean_face's_work_function_eV": {"r²SCAN": 4.83, "RPBE": 4.62, "PBEsol": 4.81}, "work_function_with_the_species_in_r²SCAN_eV": 4.96}, "lines": [{"line": "O 1s", "atom": "O1", "which_is": "O, bonded to 2 Al and Ni of the surface", "atoms_like_it_with_itself": 2, "bond_lengths_ang": {"surface Al": [1.8, 1.8], "surface Ni": [1.96]}, "height_over_the_clean_face's_outermost_heavy_atom_ang": 1.0, "binding_energy_eV": {"r²SCAN": 529.71, "RPBE": 529.75, "PBEsol": 529.93}, "shifts": [{"from": "free H2O's O bonded to 2 H", "eV": {"r²SCAN": -5.36, "RPBE": -5.53, "PBEsol": -5.16}, "initial-state_part_in_r²SCAN_eV": 0.25, "final-state_part_in_r²SCAN_eV": -5.61}], "in_r²SCAN": {"bader_charge_without_and_with_the_hole_e": [-1.51, -0.95], "species'_gain_of_bader_electrons_with_the_hole": 0.44, "correction_for_the_hole's_images_already_included_eV": 0.0}}, {"line": "Ni 2p3/2", "atom": "Ni2", "which_is": "surface Ni bonded to 6 Al and 4 Ni, and to O of the species", "atoms_like_it_with_itself": 2, "bond_lengths_ang": {"Al": [2.37, 2.4, 2.41, 2.47, 2.57, 2.65], "Ni": [2.63, 2.87, 2.91, 2.95], "species O": [1.96]}, "height_over_the_clean_face's_outermost_heavy_atom_ang": -0.2, "binding_energy_eV": {"r²SCAN": 852.5, "RPBE": 852.49, "PBEsol": 852.49}, "shifts": [{"from": "the substrate's own line", "eV": {"r²SCAN": -0.38, "RPBE": -0.38, "PBEsol": -0.38}, "initial-state_part_in_r²SCAN_eV": -0.16, "final-state_part_in_r²SCAN_eV": -0.22}], "in_r²SCAN": {"bader_charge_without_and_with_the_hole_e": [-1.19, -0.57], "correction_for_the_hole's_images_already_included_eV": 0.0}}, {"line": "Al 2p3/2", "atom": "Al3", "which_is": "surface Al bonded to 6 Ni and 4 Al, and to O of the species", "atoms_like_it_with_itself": 4, "bond_lengths_ang": {"Ni": [2.41, 2.54, 2.55, 2.57, 2.61, 2.64], "Al": [2.83, 2.85, 3.0, 3.0], "species O": [1.8]}, "height_over_the_clean_face's_outermost_heavy_atom_ang": 0.1, "binding_energy_eV": {"r²SCAN": 72.71, "RPBE": 72.75, "PBEsol": 72.73}, "shifts": [{"from": "the substrate's own line", "eV": {"r²SCAN": 0.29, "RPBE": 0.27, "PBEsol": 0.28}, "initial-state_part_in_r²SCAN_eV": 0.31, "final-state_part_in_r²SCAN_eV": -0.02}], "in_r²SCAN": {"bader_charge_without_and_with_the_hole_e": [1.84, 0.68], "correction_for_the_hole's_images_already_included_eV": 0.0}}], "agreement_of_the_functionals": {"shifts_whose_sign_they_agree_on": 3, "shifts_whose_sign_they_disagree_on": 0, "their_mean_span": "0.13 eV, or 7% of the shifts' mean size"}, "clean_face's_top_atoms'_binding_energies_in_r²SCAN_eV": ["Al bonded to 6 Ni and 4 Al, 0.0 Å deep: 72.25", "Ni bonded to 6 Al and 4 Ni, 0.2 Å deep: 852.50", "Al bonded to 8 Ni and 6 Al, 2.1 Å deep: 72.27", "Ni bonded to 8 Al and 6 Ni, 2.1 Å deep: 852.83"], "structure": {"about": "In Å, with z along the outward normal. The atoms with lines are numbered, and the rest of the species and the slab's nearest atoms follow.", "cell_ang": [[11.43, 0.0, 0.0], [-5.715, 8.082, 0.0], [0.0, 0.0, 18.0]], "atoms": ["O1 0.00 0.00 0.00", "Ni2 2.90 -1.29 -1.21", "Al3 4.28 -3.44 -0.92", "O 2.85 -2.84 0.00", "Al 1.40 0.66 -0.92", "Al -1.43 0.60 -0.92", "Al 1.46 -3.50 -0.92", "Ni -0.04 -1.55 -1.21", "Al 4.28 -1.41 -3.12", "Al 1.43 -1.42 -3.10", "Ni 5.68 -5.37 -1.24", "Al 4.31 0.65 -1.01", "Ni 5.76 -1.41 -1.25", "Ni 2.88 -5.55 -1.24", "Ni 5.69 -3.41 -3.12", "Ni 2.82 0.57 -3.06", "Ni 2.87 -3.46 -3.14", "Al 7.13 -3.43 -0.98", "Al 4.28 -5.46 -3.13", "Ni 5.70 -7.47 -3.14", "Ni 8.52 -1.43 -1.25"]}, "run_times": ["the ground state of a slab in VASP, in PBEsol and then RPBE and then r²SCAN (66 atoms): 891 s on 16 vCPUs (AMD EPYC).", "a core hole of a slab in VASP, in PBEsol and then RPBE and then r²SCAN, 3 runs (66 atoms): 527 to 1,132 s each on 16 vCPUs (AMD EPYC, Intel Xeon)."]}